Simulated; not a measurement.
{"formula": "BaTm2ZnO5", "space_group": "Pnma", "property": "the electronic and static permittivities, Born charges and optical vibrations at Γ", "method": {"name": "the dielectric response, starting from the crystal as relaxed in revPBE", "program": "our DFT code", "run_in": "revPBE", "as_run": ["Our DFT code calculated the response to a field and the vibrations at Γ by perturbation theory in revPBE, for the relaxed crystal."], "by_quantity": ["birefringence: revPBE, of the electrons alone, at long wavelengths; in size", "refractive index: revPBE, of the electrons alone, at long wavelengths"], "in_general": "Perturbation theory gives the electronic permittivity and, except in most magnets, the Born charges. Where it can't take the ground state's functional, another stands in. Harmonic vibrations give the ions' part. Against measurements, r²SCAN's electronic permittivity was typically 5% off (HSE06's 2%), at worst 31% high or 66% low, and the top frequency 3%. Across 120 crystals, r²SCAN's static permittivity was typically 4% off below 20, and 21% above. Our DFT code gives the electrons' response and force constants. A repeat uses VASP. Our own scripts take slopes where runs give only forces or Berry phases, impose symmetry and sum rules, find the modes, and apply Gonze and Lee's formulas.", "caveats": ["Our PAW files hold the 4f electrons of Tm in the core, as those of a trivalent ion, so its 4f moments and levels are left out unless a method treats that shell by name."]}, "notes": ["Our DFT code calculated the response to a field and the vibrations at Γ by perturbation theory in revPBE, for the relaxed crystal."], "structure": {"cell": {"a": 12.358, "b": 5.726, "c": 7.115}, "sites": [["Ba", "4c", 0.1025, 0.25, 0.0778], ["Tm", "4c", 0.2082, 0.25, 0.6181], ["Tm", "4c", 0.4257, 0.25, 0.8999], ["Zn", "4c", 0.3505, 0.25, 0.3083], ["O", "4c", 0.3992, 0.25, 0.5776], ["O", "8d", 0.0667, 0.4996, 0.6601], ["O", "8d", 0.2244, 0.5009, 0.3596]], "relaxed_in": "revPBE", "starting_structure": "a measured one from the Crystallography Open Database"}, "values": {"electronic_permittivity": 4.46, "static_permittivity": 24.0, "refractive_index": 2.113, "birefringence": 0.019, "lowest_optical_vibration_at_Γ_in_cm⁻¹": 45, "highest_vibration_at_Γ_without_the_longitudinal_shift_in_cm⁻¹": 573, "highest_vibration_at_Γ_with_the_longitudinal_shift_in_cm⁻¹": 573}, "notes_on_the_results": {"notes": ["Electronic permittivity ε∞, with the ions held: 4.49 along a, 4.48 along b and 4.41 along c, with a mean of 4.46. Well below the gap and above the vibrations, the mean gives a refractive index of 2.113, and the birefringence is 0.019.", "Born charges in e, as means over directions, with their range over an element's sites: Ba +2.81, Tm +3.64 to +3.81, Zn +2.08, O −2.49 to −2.43.", "Static permittivity, with the ions free and the cell held: 22.2 along a, 26.6 along b and 23.2 along c, with a mean of 24.0. Of the 19.5 that the ions add to the mean, 2.38 comes from the vibration at 248 cm⁻¹ (kinetic energy 75% O, 13% Tm and 11% Zn), 2.06 from that at 190 cm⁻¹ (70% O and 29% Zn) and 1.56 from that at 88 cm⁻¹ (52% Ba, 28% O and 19% Tm). The lowest vibration that adds 0.1 or more is at 62 cm⁻¹ (66% Ba and 30% Tm), and adds 0.27. The polar vibrations' mean frequency, weighted by what each adds and taken over inverse squares, is 142 cm⁻¹.", "Optical vibrations at Γ, without the longitudinal shift, run from 45 to 573 cm⁻¹, and number 105. The lowest one's kinetic energy is 54% Tm, 20% O and 18% Ba, and the highest one's 99% O. With the field that a long polar wave brings, the polar vibrations reach 571 cm⁻¹ at most, so the highest frequency is still the 573 of one that isn't polar."]}, "run_times": {"this_calculation": ["Our DFT code, revPBE DFPT Γ-point phonons, permittivity and Born charges with their ground state (36 atoms, 16 k-points, 72-point k-mesh for the field's response in a reduced basis): 11 min on 16 vCPUs (AMD EPYC)."]}}